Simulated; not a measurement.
{"formula": "Li3Ca2USe6", "space_group": "C2/m", "property": "phonon spectrum", "method": {"name": "harmonic phonons by finite displacements in r²SCAN", "program": "The DFT code for the forces and phonopy 4.13 for the interpolation, with our own scripts for the force constants and sums", "known_error": "In our tests of r²SCAN on magnetic insulators, mostly with a U, the highest optical frequency at Γ, without any longitudinal shift, was typically 1% from the measured one and at worst 35% (17 crystals), and the entropy, which lacks the spins' part, up to 22% too low (4)."}, "notes": ["The force constants are from frozen waves at 6 distinct wavevectors, on a superlattice that is at least 13 Å across.", "The LO–TO splitting is from Born charges and ε∞ found by perturbation theory with PBEsol+U, on the crystal as relaxed in PBEsol+U, with a U of 4 eV on uranium, so the longitudinal modes and the highest frequency are less sure than the rest.", "The optical frequencies at Γ are without the shift of the longitudinal modes.", "The sums over the modes are given whether or not the crystal survives to each temperature, and leave out anharmonicity, thermal expansion and the spins' part.", "An instability between the calculated wavevectors could be missed, as could a weak one to a uniform strain.", "The Debye temperature is that of a Debye spectrum with the same mean frequency, and can lie far from the usual one, which rests on the sound waves.", "The dispersion's lines are in the reciprocal axes of the conventional cell, and run from Γ up to the wave that doubles the primitive cell. A point with * is interpolated, which is least sure for the lowest branches, and can make a real mode imaginary. At ζ = 0 the longitudinal modes have their shift for that direction.", "Wavevectors q are in the reciprocal axes of the conventional cell. After ≡ comes the shortest equivalent one.", "The vibrations are calculated without spin–orbit coupling, which can shift them with such heavy atoms.", "The remaining notes are on the crystal's structure and ground state.", "A partly filled 5f shell has several states in r²SCAN, and a calculation can end in one that is up to 0.1 eV per atom above the lowest, with another gap and another ranking of the magnetic orders.", "The ground state's moments on uranium are the spins alone, without the orbital moments that spin–orbit coupling brings. The real moments on uranium, and their order, may be quite different, or they may vanish.", "r²SCAN puts the filled 5f levels of uranium too high and the empty ones too low, so the real gap may be much wider than r²SCAN's.", "With spin–orbit coupling a gap in r²SCAN is usually too narrow, so it needn't be nearer the real one than the gap without.", "r²SCAN can choose the wrong magnetic order, or give one to a crystal that really has none."], "caution": "The crystal's structure or ground state is in some doubt; see the notes after the results.", "structure": {"cell": {"a": 7.102, "b": 12.372, "c": 6.859, "beta": 109.79}, "sites": [["Li", "2a", 0, 0, 0], ["Li", "4g", 0, 0.3479, 0], ["Ca", "4h", 0, 0.1683, 0.5], ["U", "2d", 0, 0.5, 0.5], ["Se", "4i", 0.2631, 0, 0.7463], ["Se", "8j", 0.2395, 0.3431, 0.7538]], "relaxed_in": "r²SCAN", "starting_structure": "a calculated one from the Alexandria database"}, "values": {"has_imaginary_modes": false, "highest_frequency_cm-1": 314, "optical_frequencies_at_gamma_cm-1": [73, 80, 98, 98, 102, 103, 115, 116, 120, 124, 125, 128, 134, 135, 150, 157, 160, 163, 169, 173, 180, 188, 190, 192, 194, 195, 200, 213, 218, 221, 221, 226, 267], "highest_longitudinal_frequency_at_gamma_cm-1": 284, "frequencies_at_zone_boundary_cm-1": {"q = (0, 0, 1/2)": [28, 32, 61, 72, 88, 93, 95, 106, 107, 108, 113, 119, 124, 125, 126, 131, 132, 153, 156, 160, 162, 171, 174, 186, 191, 192, 197, 197, 200, 200, 213, 220, 222, 229, 238, 314], "q = (1, 0, 0) ≡ (0, 1, 0)": [42, 50, 65, 70, 74, 78, 88, 101, 107, 110, 114, 118, 121, 126, 130, 138, 139, 149, 153, 157, 164, 169, 173, 176, 186, 192, 193, 194, 196, 200, 206, 230, 230, 248, 263, 266], "q = (1/2, 1/2, 0)": [47, 51, 60, 69, 80, 89, 91, 102, 106, 108, 116, 116, 122, 124, 127, 135, 142, 146, 152, 164, 170, 178, 180, 180, 184, 185, 188, 196, 196, 202, 212, 226, 235, 235, 250, 262], "q = (1, 0, 1/2) ≡ (0, 1, 1/2)": [47, 55, 61, 67, 86, 86, 89, 92, 109, 111, 112, 112, 120, 130, 131, 131, 138, 147, 162, 165, 166, 170, 179, 183, 183, 184, 190, 192, 201, 206, 218, 225, 226, 227, 243, 263], "q = (1/2, 1/2, 1/2)": [48, 54, 58, 70, 75, 80, 87, 95, 108, 110, 112, 115, 124, 128, 131, 132, 144, 147, 154, 161, 162, 168, 177, 178, 185, 186, 194, 194, 198, 203, 206, 223, 226, 237, 264, 267]}, "dispersion_cm-1": {"(ζ, 0, 0)": {"ζ = 0": [0, 0, 0, 73, 80, 98, 100, 102, 103, 115, 116, 120, 124, 125, 134, 135, 137, 150, 157, 163, 165, 169, 173, 182, 188, 192, 194, 194, 195, 213, 218, 220, 221, 226, 245, 270], "ζ = 1/2*": [45, 50, 68, 72, 73, 85, 96, 100, 107, 108, 111, 119, 124, 128, 129, 130, 134, 146, 163, 167, 168, 170, 180, 182, 183, 183, 191, 194, 199, 199, 212, 225, 238, 239, 242, 265], "ζ = 1": [42, 50, 65, 70, 74, 78, 88, 101, 107, 110, 114, 118, 121, 126, 130, 138, 139, 149, 153, 157, 164, 169, 173, 176, 186, 192, 193, 194, 196, 200, 206, 230, 230, 248, 263, 266]}, "(0, ζ, 0)": {"ζ = 0": [0, 0, 0, 73, 80, 98, 100, 102, 103, 115, 116, 120, 124, 128, 129, 134, 135, 150, 160, 161, 169, 171, 173, 180, 188, 190, 192, 195, 200, 213, 217, 221, 221, 226, 246, 267], "ζ = 1/2*": [23, 32, 48, 67, 79, 96, 96, 104, 105, 108, 113, 116, 122, 127, 131, 135, 136, 142, 159, 161, 169, 173, 174, 178, 187, 189, 191, 193, 197, 206, 207, 219, 239, 252, 254, 255], "ζ = 1": [42, 50, 65, 70, 74, 78, 88, 101, 107, 110, 114, 118, 121, 126, 130, 138, 139, 149, 153, 157, 164, 169, 173, 176, 186, 192, 193, 194, 196, 200, 206, 230, 230, 248, 263, 266]}, "(0, 0, ζ)": {"ζ = 0": [0, 0, 0, 73, 81, 98, 98, 102, 103, 115, 116, 120, 124, 125, 129, 134, 135, 150, 157, 163, 165, 173, 173, 186, 188, 192, 194, 195, 198, 213, 217, 218, 221, 225, 226, 284], "ζ = 1/4*": [18, 19, 42, 73, 82, 96, 97, 104, 105, 112, 114, 120, 122, 122, 123, 137, 142, 151, 152, 163, 163, 171, 177, 187, 188, 190, 193, 198, 199, 205, 217, 220, 221, 227, 231, 299], "ζ = 1/2": [28, 32, 61, 72, 88, 93, 95, 106, 107, 108, 113, 119, 124, 125, 126, 131, 132, 153, 156, 160, 162, 171, 174, 186, 191, 192, 197, 197, 200, 200, 213, 220, 222, 229, 238, 314]}}, "density_of_states": {"bin_width_cm-1": 20, "percent_of_modes": [0, 2, 5, 7, 7, 13, 13, 7, 12, 15, 8, 6, 4, 3, 0, 0]}, "mean_frequency_cm-1": 150, "mean_frequency_by_element_cm-1": {"Li": 188, "Ca": 182, "U": 112, "Se": 127}, "debye_temperature_of_the_mean_frequency_K": 288, "widest_gap_cm-1": 0, "zero_point_energy_meV_per_atom": 27.9, "vibrational_free_energy_meV_per_atom": {"50 K": 27, "100 K": 23, "200 K": 2, "298 K": -30, "600 K": -172, "1000 K": -420}, "vibrational_entropy_J_per_K_mol_atoms": {"50 K": 4.1, "100 K": 12.8, "200 K": 26.7, "298 K": 36.0, "600 K": 52.9, "1000 K": 65.6}, "isochoric_heat_capacity_J_per_K_mol_atoms": {"50 K": 8.1, "100 K": 17.0, "200 K": 22.4, "298 K": 23.7, "600 K": 24.6, "1000 K": 24.8}, "isochoric_specific_heat_at_298_K_J_per_g_K": 0.35, "mean_on_site_force_constant_N_per_m": {"Li": 15, "Ca": 85, "U": 237, "Se": 86}, "rms_displacement_along_one_axis_at_298_K_Å": {"Li": 0.204, "Ca": 0.11, "U": 0.089, "Se": 0.106}, "rms_displacement_along_one_axis_at_0_K_Å": {"Li": 0.119, "Ca": 0.053, "U": 0.031, "Se": 0.045}, "rms_displacement_by_axis_at_298_K_Å": {"Li": {"a": 0.214, "b": 0.215, "c": 0.189}, "Ca": {"a": 0.1, "b": 0.1, "c": 0.125}, "U": {"a": 0.086, "b": 0.087, "c": 0.092}, "Se": {"a": 0.106, "b": 0.107, "c": 0.105}}}, "ground_state": {"method": "r²SCAN", "program": "dft", "energy_above_hull_meV_per_atom": 0, "magnetic_order": "antiferromagnetic"}, "notes_on_the_results": {"notes": ["The zone's boundary is listed only where a wave doubles the cell. The softest mode there has 55% of its kinetic energy on Se and 35% on U, and moves the atoms mostly along b.", "The spectrum has no gap wider than 6 cm⁻¹.", "The forces are those of its calculated antiferromagnetic order at 0 K.", "The remaining notes are on the crystal's structure and ground state.", "The ground state's band edges weren't searched for again with spin–orbit coupling, so its gap with that may be too wide."]}, "run_times": {"this_property": ["r²SCAN single point, 100 runs (spin-polarised): from 2.2 min (24 atoms, 64 k-points) to 26 min (48 atoms, 32 k-points) on 16 vCPUs, summing to 13 h.", "PBEsol+U single point, 4 runs (24 atoms, spin-polarised): from 21 s (12 k-points, light settings) to 59 s (24 k-points) on 4 vCPUs (Intel Xeon), summing to 2.6 min.", "PBEsol+U single point, 2 runs (24 atoms, spin-polarised): 25 s (75 k-points) and 58 s (96 k-points) on 16 vCPUs.", "PBEsol+U search for the lowest filling of the orbitals, 2 runs (24 atoms, 9 k-points, spin-polarised, light settings): 14 to 31 s each on 4 vCPUs (Intel Xeon).", "PBEsol+U relaxation (24 atoms, 40 k-points, spin-polarised, 7 steps): 2.8 min on 16 vCPUs (Intel Xeon).", "PBEsol+U single point with band energies, 3 runs (24 atoms, 75 k-points, spin-polarised): from 50 s (bands at 27 k-points) to 89 s (bands at 110 k-points) on 16 vCPUs (Intel Xeon), summing to 3.8 min.", "PBEsol+U DFPT permittivity and Born charges with their ground state (24 atoms, 75 k-points, 288-point k-mesh for the field's response in a reduced basis, spin-polarised): 16 min on 32 vCPUs (Intel Xeon).", "phonopy, phonon spectrum and thermal properties from given force constants (12 atoms): 9 s on 4 vCPUs (Intel Xeon).", "phonopy, phonon density of states from given force constants (12 atoms): 4 s on 4 vCPUs (Intel Xeon).", "phonopy, phonon dispersion from given force constants (12 atoms): 2 s on 4 vCPUs (Intel Xeon).", "Together these used 213 vCPU-hours."]}}